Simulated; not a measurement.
{"formula": "YAg", "space_group": "Pm-3m", "property": "relaxed structure and ground state", "method": {"name": "B3LYP", "program": "dft", "in_general": "The crystal is relaxed with density functional theory in a plane-wave PAW code, using B3LYP, a hybrid functional that was fitted to molecules, with a fifth of exact exchange, with spin. DFT starts from a learned potential's guess (PET-MAD or PET-OMat) where that lies near the starting structure, and from the starting structure too where the guess goes far. A few collinear magnetic orders are tried wherever a moment survives, and the relaxation keeps the starting symmetry unless such an order lowers it. All this is at 0 K, for perfectly ordered crystals, without zero-point energy, spin–orbit coupling, a Hubbard U or long-range dispersion forces. Here r²SCAN relaxes each crystal first and searches its magnetic orders. B3LYP then relaxes it again on a coarser k-mesh, and its energy is corrected to the usual mesh by the change that r²SCAN shows between the two. In HSE06, where we tested it, that leaves an error of about 2 meV per atom in an insulator, and up to 20 in a metal. Where both functionals give a crystal no moments and a gap of over 0.15 eV, and r²SCAN shows that the coarser mesh displaces its structure, that is corrected in the same way."}, "notes": ["B3LYP began from r²SCAN's result, and ran on a coarser k-mesh. Its energy is corrected to the usual mesh by the change that r²SCAN shows between the two, which in a metal leaves it uncertain by 5 to 20 meV per atom."], "values": {"volume_Å3_per_atom": 24.94, "density_g_per_cm3": 6.55, "formation_energy_eV_per_atom": -0.403, "band_gap_eV": 0.0, "magnetic_order": "none"}, "structure": {"cell": {"a": 3.681}, "sites": [["Y", "1a", 0, 0, 0], ["Ag", "1b", 0.5, 0.5, 0.5]], "relaxed_in": "B3LYP", "starting_structure": "a measured one from the Crystallography Open Database", "before_relaxation": {"space_group": "Pm-3m", "cell": {"a": 3.61}, "sites": [["Y", "1a", 0, 0, 0], ["Ag", "1b", 0.5, 0.5, 0.5]]}}, "measured": ["Measured at an unlisted temperature: a = 3.610 Å (IMD special report series 10, 303, 1964; COD 1509564). The relaxed volume is 6.0% larger."], "notes_on_the_results": {"notes": ["Relaxed YAg: space group Pm-3m, 2 atoms in the primitive cell, 24.94 Å³ per atom, 6.55 g/cm³", "Neighbours: Y has 8 Ag at 3.19 Å and 6 Y at 3.68 Å. Ag has 8 Y at 3.19 Å and 6 Ag at 3.68 Å.", "Formation energy: −0.403 eV per atom, from hcp Y (space group P6_3/mmc, antiferromagnetic in the lowest state that our search found in B3LYP, unlike the real metal) and fcc Ag (space group Fm-3m).", "Magnetism: no moments. No lower state with moments came from a search in r²SCAN.", "r²SCAN had relaxed the crystal to 23.82 Å³ per atom.", "Band gap (B3LYP): none, so it is a metal."]}, "run_times": {"this_calculation": ["r²SCAN single point, 10 runs: from 1 s (2 atoms, 1,024 k-points, light settings) to 12 s (4 atoms, 512 k-points, spin-polarised, light settings) on 4 vCPUs, summing to 50 s.", "r²SCAN relaxation, 2 runs (2 atoms, 4 steps): 6 s (2,048 k-points) and 7 s (4,394 k-points) on 4 vCPUs (AMD EPYC).", "B3LYP relaxation (2 atoms, 11×11×11 k-mesh, 4 steps): 4.5 min on 16 vCPUs (Intel Xeon).", "Together these used 77 vCPU-minutes."]}}